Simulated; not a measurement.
{"formula": "Cu3Au2Ga", "space_group": "Cmmm", "property": "orbital make-up of the electronic states", "method": {"name": "r²SCAN, with Löwdin's projections of the states", "program": "our DFT code", "known_error": "In our tests on 61 crystals, our DFT code and VASP agreed within 0.05 eV on a centre and 1 point on a share nine times in ten, but another choice of orbitals often changes a share by 10 to 60% of itself, and typically moves a centre by 0.1 eV, or by 0.3 for an early metal's d and 0.7 for a metal's p."}, "notes": ["Our DFT code projects the states on free atoms' orbitals, made orthogonal by Löwdin's method, and our own script averages over energy, so counts and shares are approximate.", "A shell's centre is the mean energy of the middle 80% of its filled states, over all its element's atoms, and its marks are the means around their 10% and 90% points. Its count includes its share of the bonds, so a formally empty shell has one too.", "Energies are from the Fermi level, and states are counted down to −12 eV, or −17 for Ga 4s and Ga 4p. A shell may have gaps between its marks, so its centre is a mean and needn't be a level. Weight in a distant band can pull a mark far out, and the centre too.", "Densities of states are of both spins, and are converged to about 5%, except beside narrow peaks and in dips. Those at the Fermi level are averaged over about 0.1 eV, so beside a steep edge they take in its tail.", "The rest of the states lies in shells that aren't named, such as most elements' outer s, or in no orbital, as between the atoms. Most metals' empty p shells aren't projected on, so their neighbours' counts and shares take in part of that weight.", "These states are calculated without spin–orbit coupling, which would split Au 5d."], "values": {"filled_shells": {"Cu 3d": {"electrons_per_atom": 9.8, "centre_eV": -2.99, "lower_mark_eV": -4.7, "upper_mark_eV": -2.1}, "Au 5d": {"electrons_per_atom": 9.7, "centre_eV": -4.91, "lower_mark_eV": -6.5, "upper_mark_eV": -2.4}, "Ga 4s": {"electrons_per_atom": 1.3, "centre_eV": -6.99, "lower_mark_eV": -10.2, "upper_mark_eV": -1.2}, "Ga 4p": {"electrons_per_atom": 2.7, "centre_eV": -4.19, "lower_mark_eV": -8.1, "upper_mark_eV": -0.6}}, "states_at_the_fermi_level_per_eV_per_atom": 0.29, "mean_states_per_eV_per_atom_in_ranges_from_the_fermi_level": {"−1.5 to 0 eV": 0.34, "−0.3 to 0 eV": 0.3, "0 to 0.3 eV": 0.29, "0 to 1.5 eV": 0.24}, "shares_at_the_fermi_level_percent": {"Ga 4p": 25, "Cu 3d": 19, "Au 5d": 10, "Ga 4s": 7, "the rest": 39}, "states_at_the_fermi_level_per_eV_per_atom_of_its_element": {"Cu 3d": 0.11, "Au 5d": 0.087, "Ga 4s": 0.12, "Ga 4p": 0.43}}, "structure": {"cell": {"a": 4.08, "b": 12.332, "c": 6.723}, "sites": [["Cu", "4k", 0, 0, 0.2518], ["Cu", "8n", 0, 0.3251, 0.2676], ["Au", "2b", 0.5, 0, 0], ["Au", "2c", 0.5, 0, 0.5], ["Au", "4i", 0, 0.1659, 0], ["Ga", "4j", 0, 0.1591, 0.5]], "relaxed_in": "r²SCAN", "starting_structure": "a calculated one from the Alexandria database"}, "ground_state": {"method": "r²SCAN", "program": "our DFT code", "energy_above_hull_meV_per_atom": 35, "magnetic_order": "none"}, "notes_on_the_results": {"notes": ["Within 1.5 eV of the Fermi level the density of states, per eV and atom and averaged over about 0.1 eV, is highest (0.39) at −1.30 eV. Within 1.5 eV of the Fermi level it is lowest (0.20) at +1.10 eV.", "The remaining notes are on the crystal's structure and ground state.", "The crystal's relaxation began in space group C2/m with 12 atoms in the primitive cell, and ended within 0.03 Å of the higher symmetry of space group Cmmm."]}, "run_times": {"this_property": ["Our DFT code, r²SCAN single point with density of states (12 atoms, 486 k-points, 2,890-point k-mesh for the density of states): 45 s on 16 vCPUs (AMD EPYC)."]}}